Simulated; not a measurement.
{"reaction": "[Pt(H₂O)₄]²⁺ + C₂H₄NO₂⁻ ⇌ [Pt(C₂H₄NO₂)(H₂O)₂]⁺ + 2 H₂O", "what": "Binding of C₂H₄NO₂⁻, to give Pt(II) with 1 × glycinate, at a net charge of +1", "ligand": {"name": "glycinate", "as_a_neutral_molecule": "C₂H₅NO₂", "SMILES_without_its_movable_protons,_and_with_its_donors_numbered": "[NH2:1]CC([O-:2])=[O:3]"}, "about": "An equilibrium in water at 25 °C and infinite dilution, of the sort that decides what wet etches, cleans and polishes dissolve and keep in solution. A complex here has one central atom, and is given in its lowest form found, with whatever number of bound waters that has. Ions and ligands are crossed to fill series, so many of these species would really precipitate, polymerise or react further, or form too slowly to be seen, and none of that is considered.", "series": ["Binding of C₂H₄NO₂⁻, to give M(II) with 1 × glycinate, at a net charge of +1", "Binding of L, with a charge of −1, to give Pt(II) with 1 × L, at a net charge of +1", "Binding of C₂H₄NO₂⁻, to give Pt(II) with n × glycinate, at a net charge of +2 − n"], "method": {"solvent": "There are two models of the water, both inside a continuum. The fuller one gives each solute 12 explicit outer waters, beyond any that are bound to its centre. The other has no outer waters. The continuum has no hydrogen bonds, and hydrates small or highly charged ions too weakly, so without outer waters a reaction that neutralises charge is often too favourable by many powers of ten.", "structures": "The learned potential OrbMol-v2, with a cheap continuum and corrections from DFT, searched the number of bound waters, the donors, the protons' places, the shape and the conformation. The lowest forms were then relaxed in B3LYP-D4 by PySCF, in C-PCM water with SMD's radii, with def2-SVP on H to F, def2-TZVP on heavier atoms (less the main groups' f functions), and diffuse functions on N, chalcogens and halogens. They were ranked by their free energy in ωB97M-V, the main method, less 8 kJ/mol for each bound water, which is our estimate of its gain from outer waters. The lowest was given outer waters, as were any close second and any likely form with one or two more bound waters, which may last only among outer ones. The lowest of those was then taken, by that method and the potential's vibrations, or by DFT's own where those were in doubt. It's used in every method. The model with no outer waters uses the form from which that cluster was begun, which needn't be its own lowest. Except under its clusters, a species is described below as it is with no outer waters.", "outer_waters": "The learned potential searched about 250 arrangements of the outer waters on that form, and B3LYP-D4 relaxed the whole of the likeliest cluster in which the solute keeps its protons and ligands. Its vibrations are from one-sided differences of DFT's forces, less the potential's estimate of their anharmonic error. A solute X has the chemical potential of X(H₂O)₁₂, less that of (H₂O)₁₂ at a twelfth of the liquid's concentration. One minimum so stands for the liquid's many arrangements. Bound waters may come off as it relaxes, which leaves more than 12 outer ones, and those further ones are subtracted at water's own chemical potential. The solute's conformation isn't searched again among the waters, so it may keep an inner hydrogen bond that they would really open. A free ligand, or an ion with only water's ligands, usually has the mean of two or three independent searches. Any CCSD(T) value with outer waters is ωB97M-V's, plus what CCSD(T) changes in the reaction without them, in which each proton is for this counted as H₃O⁺ less H₂O. There is none if a species has another form among the waters.", "free_energies": "All methods share the terms for nuclear motion: a rigid rotor with B3LYP-D4's unscaled harmonic vibrations, from differences of its forces, with Grimme's free-rotor entropy for modes under about 100 cm⁻¹. Small imaginary wavenumbers, which waters' nearly free turns often give, count as real. The terms include the spin's multiplicity and the symmetry number, which for a complex and its clusters is that of its donors on the nearest ideal polyhedron, halved if it's chiral and its ligand isn't. A linear complex has the whole molecule's, if that is larger. Other forms, conformers and orbital degeneracy aren't counted. Solutes are at 1 mol/L, and water is the pure liquid.", "energies": "Final energies are single points by PySCF, in the def2-TZVPD basis with density fitting, in SMD's continuum of water at 25 °C, with SMD18's radii for Br and I and at least 2 Å for each metal. Elements past Kr have def2's scalar-relativistic core potentials, and there is no other relativity, no spin–orbit coupling and no counterpoise correction. The second continuum is C-PCM, with 1.2 times the van der Waals radii (1.32 Å for H, and at least 2.4 Å for metals) and no surface tensions. The values in a vacuum are on the same structures. There most ions with two or more negative charges don't bind their last electrons, which only the basis holds in. CCSD(T) is a composite estimate of its basis limit in a vacuum, with ωB97M-V's solvation energy added: Hartree–Fock in quadruple zeta, MP2's correlation extrapolated from triple and quadruple zeta (both by PySCF), and Psi4's DLPNO-CCSD(T) less its local MP2 in triple zeta, with its normal cut-offs, but for a tight one on pairs and looser ones on triples. The bases are jun-cc-pV(n+d)Z for H, B to F and Al to Cl, cc-pwCVnZ for the d block, and aug-cc-pwCVnZ less its highest diffuse shell for the heavier p block, with core potentials from Cu on. The d block's outer cores and the heavier p block's d shells are correlated, and other cores are frozen. On 14 small reactions of ours, the local approximation was 0.014 eV (0.6% of their mean size) from canonical CCSD(T) on average, and at most 0.04 eV (3%), and bound every complex a little too weakly.", "water": "With outer waters, a water molecule's chemical potential is the step from (H₂O)₁₂ to (H₂O)₁₃, by the means of about 16 searches of each. Without them, it's that of one molecule in the continuum, at 55.34 mol/L.", "properties": "Charges, spins and Wiberg's bond orders are of ωB97M-V's orbitals in SMD, in intrinsic atomic orbitals that are built on the free atoms' Hartree–Fock orbitals. The frontier levels are that calculation's too, where the lowest empty one is often a diffuse state, and the dipole is about the centre of mass.", "tests": "Of 464 species that were searched again with twice the starts, 13 came out over 14 kJ/mol lower with outer waters, which is 2.5 powers of ten in a constant, and 13 as much higher. The largest fall was 25 kJ/mol. Of 925 searches of outer waters on ions that had several, 1 ended over 25 kJ/mol above their middle one, or the lower of two. Such a stray is left out, but wouldn't be noticed in a complex with a ligand, which nearly always has only one. In 189 reactions with no outer waters, ωB97M-V/def2-QZVPPD was 2.9 kJ/mol from the main method on average (4.2% of their free energies' mean size). In 189 reactions with no outer waters, ωB97M-V by Psi4 was 0.9 kJ/mol from the main method on average (1.3% of their free energies' mean size).", "runs": "The runs below include those on rival forms, whose warnings needn't apply to the forms that are used."}, "results": [{"model": "with 12 outer waters", "equation": "[Pt(H₂O)₄]²⁺ + C₂H₄NO₂⁻ ⇌ [Pt(C₂H₄NO₂)(H₂O)₂]⁺ + 2 H₂O", "known_error": "Against 553 binding constants that were measured, or follow from measured constants, ωB97M-V's values with 12 outer waters were 2.5 powers of ten off on average (50% of their mean size), with a mean error of +1.8. The other methods' average misses were: PBE0-D3(BJ) 3.3, r²SCAN-D4 2.9, CCSD(T) 2.5 (on 131). Between like-charged cases that differ only in the ion or the ligand, the 2741 changes were off by 67% of their measured mean size, and 92% of the 1754 of a power of ten or more had the right sign. Within one oxidation state, the 2708 changes were off by 67% of their measured mean size, and 92% of the 1736 of a power of ten or more had the right sign. The check of ωB97M-V, whose marks were 2 powers of ten, 50% and 85%, was missed. For the 172 with a ligand that we class, like this one, as binding by two donors, the mean error was +2.3, with a standard deviation of 1.8. For the 137 with this case's charges, the mean error was +1.3, with a standard deviation of 2.0. For the 20 with this ligand, the mean error was +0.5, with a standard deviation of 1.9. Too few have this ion to give an error for those.", "scatter": "Independent searches of one solute's outer waters scatter by about 6 kJ/mol, which here is a standard deviation of about 1.3 in the value.", "log₁₀ K of binding": {"ωB97M-V": 16.9, "PBE0-D3(BJ)": 17.8, "r²SCAN-D4": 16.7, "CCSD(T)": 20.4}, "agreement": "The 4 methods agree in sign, and span 3.7, or 22% of ωB97M-V's value. They share the structures and the model of the water, whose errors aren't in that spread."}, {"model": "with no outer waters", "equation": "[Pt(H₂O)₄]²⁺ + C₂H₄NO₂⁻ ⇌ [Pt(C₂H₄NO₂)(H₂O)₂]⁺ + 2 H₂O", "known_error": "Against 553 binding constants that were measured, or follow from measured constants, ωB97M-V's values with no outer waters were 9.3 powers of ten off on average (185% of their mean size), with a mean error of +9.3. The other methods' average misses were: PBE0-D3(BJ) 10.0, r²SCAN-D4 10.1, LC-ωPBE-D3(BJ) 10.4, CCSD(T) 9.1 (on 188). Between like-charged cases that differ only in the ion or the ligand, the 2741 changes were off by 121% of their measured mean size, and 93% of the 1754 of a power of ten or more had the right sign. Within one oxidation state, the 2708 changes were off by 120% of their measured mean size, and 93% of the 1736 of a power of ten or more had the right sign. The check of ωB97M-V, whose marks were 2 powers of ten, 50% and 85%, was missed. For the 172 with a ligand that we class, like this one, as binding by two donors, the mean error was +9.8, with a standard deviation of 4.6. For the 137 with this case's charges, the mean error was +7.7, with a standard deviation of 4.2. For the 20 with this ligand, the mean error was +7.0, with a standard deviation of 3.0. Too few have this ion to give an error for those.", "log₁₀ K of binding": {"ωB97M-V": 30.6, "PBE0-D3(BJ)": 32.6, "r²SCAN-D4": 32.7, "LC-ωPBE-D3(BJ)": 32.1, "CCSD(T)": 34.0}, "agreement": "The 5 methods agree in sign, and span 3.4, or 11% of ωB97M-V's value. They share the structures and the model of the water, whose errors aren't in that spread.", "in_another_continuum": {"ωB97M-V in C-PCM": 39.5}}], "free_energy's_parts_kJ_per_mol": {"ωB97M-V energy in a vacuum": -1031.1, "ωB97M-V SMD solvation": 871.1, "B3LYP-D4 nuclear motion, with spin and symmetry": -14.4, "total with no outer waters": -174.4, "ωB97M-V change to the model with outer waters": 77.6, "total with 12 outer waters": -96.7}, "species": [{"species": "[Pt(H₂O)₄]²⁺", "spin": "singlet", "spins_tried": ["singlet"], "coordination_number": 4, "shape": "square planar", "bonds_to_the_centre": [{"donor": "H₂O", "B3LYP-D4_lengths_Å": [2.039, 2.04, 2.04, 2.041], "ωB97M-V_bond_orders": [0.38, 0.38, 0.38, 0.38]}], "ωB97M-V_charges_e": {"Pt": 0.98, "H₂O, on average": 0.25}, "most_positive_proton": {"on": "O", "ωB97M-V_charge_e": 0.46, "B3LYP-D4_bond_length_Å": 0.976}, "ωB97M-V_levels_eV": {"highest filled": -10.311, "lowest empty": 0.051}, "ωB97M-V_dipole_D": 0.65, "ωB97M-V_SMD_solvation_energy_kJ_per_mol": -997.2, "CCSD_T1_diagnostic": 0.0139, "B3LYP-D4_zero_point_energy_kJ_per_mol": 272.6, "B3LYP-D4_symmetric_stretch_of_the_bonds_to_the_centre_cm⁻¹": 499, "symmetry_number": 8, "searched": {"relaxations by the learned potential": 264, "constitutions ranked by DFT": 3, "forms that DFT began to relax": 5}, "its_clusters_with_outer_waters": [{"hydrogen_bonds_given_to_the_outer_waters": 8, "hydrogen_bonds_taken_from_them": 1, "ωB97M-V_charge_on_them_e": 0.76, "B3LYP-D4_bonds_to_the_centre_Å": {"H₂O": [2.037, 2.038, 2.044, 2.045]}, "ωB97M-V_chemical_potential_less_that_with_no_outer_waters_kJ_per_mol": -75.3}, {"hydrogen_bonds_given_to_the_outer_waters": 8, "hydrogen_bonds_taken_from_them": 2, "ωB97M-V_charge_on_them_e": 0.74, "B3LYP-D4_bonds_to_the_centre_Å": {"H₂O": [2.038, 2.041, 2.043, 2.046]}, "ωB97M-V_chemical_potential_less_that_with_no_outer_waters_kJ_per_mol": -69.6}, {"hydrogen_bonds_given_to_the_outer_waters": 8, "hydrogen_bonds_taken_from_them": 2, "ωB97M-V_charge_on_them_e": 0.74, "B3LYP-D4_bonds_to_the_centre_Å": {"H₂O": [2.037, 2.042, 2.043, 2.05]}, "ωB97M-V_chemical_potential_less_that_with_no_outer_waters_kJ_per_mol": -62.2}]}, {"species": "C₂H₄NO₂⁻", "spin": "singlet", "most_positive_proton": {"on": "N", "ωB97M-V_charge_e": 0.298, "B3LYP-D4_bond_length_Å": 1.021}, "ωB97M-V_most_negative_donor's_charge_e": -0.8, "ωB97M-V_levels_eV": {"highest filled": -9.152, "lowest empty": 1.204}, "ωB97M-V_dipole_D": 8.14, "ωB97M-V_SMD_solvation_energy_kJ_per_mol": -314.9, "CCSD_T1_diagnostic": 0.0159, "B3LYP-D4_zero_point_energy_kJ_per_mol": 174.2, "symmetry_number": 1, "searched": {"relaxations by the learned potential": 132, "constitutions ranked by DFT": 1, "forms that DFT began to relax": 1}, "its_clusters_with_outer_waters": [{"hydrogen_bonds_given_to_the_outer_waters": 0, "hydrogen_bonds_taken_from_them": 6, "ωB97M-V_charge_on_them_e": -0.44, "ωB97M-V_chemical_potential_less_that_with_no_outer_waters_kJ_per_mol": -21.5}, {"hydrogen_bonds_given_to_the_outer_waters": 0, "hydrogen_bonds_taken_from_them": 6, "ωB97M-V_charge_on_them_e": -0.46, "ωB97M-V_chemical_potential_less_that_with_no_outer_waters_kJ_per_mol": -17.7}, {"hydrogen_bonds_given_to_the_outer_waters": 0, "hydrogen_bonds_taken_from_them": 5, "ωB97M-V_charge_on_them_e": -0.42, "ωB97M-V_chemical_potential_less_that_with_no_outer_waters_kJ_per_mol": -10.9}]}, {"species": "[Pt(C₂H₄NO₂)(H₂O)₂]⁺", "spin": "singlet", "spins_tried": ["singlet"], "coordination_number": 4, "shape": "square planar", "opposite_each_other": ["H₂O and amine N of C₂H₄NO₂", "H₂O and carboxyl O of C₂H₄NO₂"], "bonds_to_the_centre": [{"donor": "carboxyl O of C₂H₄NO₂", "B3LYP-D4_lengths_Å": [1.994], "ωB97M-V_bond_orders": [0.46]}, {"donor": "amine N of C₂H₄NO₂", "B3LYP-D4_lengths_Å": [2.02], "ωB97M-V_bond_orders": [0.52]}, {"donor": "H₂O", "B3LYP-D4_lengths_Å": [2.078, 2.094], "ωB97M-V_bond_orders": [0.32, 0.29]}], "ωB97M-V_charges_e": {"Pt": 0.87, "C₂H₄NO₂": -0.3, "H₂O, on average": 0.21}, "most_positive_proton": {"on": "O", "ωB97M-V_charge_e": 0.453, "B3LYP-D4_bond_length_Å": 0.975}, "ωB97M-V_levels_eV": {"highest filled": -9.809, "lowest empty": 0.497}, "ωB97M-V_dipole_D": 14.95, "ωB97M-V_SMD_solvation_energy_kJ_per_mol": -379.4, "CCSD_T1_diagnostic": 0.017, "B3LYP-D4_zero_point_energy_kJ_per_mol": 322.4, "symmetry_number": 1, "searched": {"relaxations by the learned potential": 352, "constitutions ranked by DFT": 26, "forms that DFT began to relax": 7}, "B3LYP-D4_harmonic_wavenumbers_cm⁻¹": "29 76 97 116 152 168 175 215 307 403 432 447 511 551 598 617 627 727 775 782 797 927 963 1041 1166 1185 1311 1322 1374 1416 1574 1582 1590 1695 3093 3160 3450 3510 3699 3706 3767 3772", "B3LYP-D4_atoms_Å": "Pt 0.000 0.000 0.000; N 0.022 -1.816 0.884; C -0.650 -2.805 -0.004; C -1.592 -2.115 -0.978; O -1.420 -0.826 -1.131; O -2.436 -2.742 -1.611; H 0.976 -2.122 1.104; H -0.475 -1.750 1.780; H 0.116 -3.318 -0.604; H -1.191 -3.557 0.586; O 1.492 0.783 1.215; O -0.085 1.831 -1.011; H 1.159 1.452 1.842; H -0.278 2.584 -0.422; H 2.197 1.223 0.705; H -0.779 1.849 -1.695", "its_clusters_with_outer_waters": [{"hydrogen_bonds_given_to_the_outer_waters": 5, "hydrogen_bonds_taken_from_them": 4, "ωB97M-V_charge_on_them_e": 0.28, "B3LYP-D4_bonds_to_the_centre_Å": {"carboxyl O of C₂H₄NO₂": [1.996], "amine N of C₂H₄NO₂": [2.028], "H₂O": [2.063, 2.089]}, "ωB97M-V_chemical_potential_less_that_with_no_outer_waters_kJ_per_mol": -26.1}], "the_first_cluster's_B3LYP-D4_atoms_Å": "Pt 0.000 0.000 0.000; N 0.265 -1.955 0.468; C -0.613 -2.809 -0.377; C -1.710 -1.996 -1.044; O -1.573 -0.700 -1.010; O -2.665 -2.523 -1.614; H 1.241 -2.254 0.383; H 0.004 -2.032 1.469; H -0.014 -3.263 -1.181; H -1.060 -3.619 0.215; O 1.567 0.668 1.164; O -0.454 1.982 -0.482; H 1.109 0.925 2.032; H -0.952 2.336 0.309; H 1.950 1.507 0.772; H -1.106 2.004 -1.252; O 0.083 1.110 3.234; H 0.446 1.445 4.092; H -0.623 1.713 2.915; O -1.856 2.475 1.739; H -2.559 1.838 1.460; H -2.308 3.314 1.919; O 1.322 1.620 5.589; H 1.982 2.329 5.552; H 1.839 0.780 5.512; O 3.153 -1.355 2.464; H 2.941 -1.155 3.402; H 2.672 -0.677 1.954; O -3.270 -1.702 2.371; H -3.429 -0.906 1.812; H -3.938 -1.654 3.072; O -2.148 1.984 -2.506; H -2.764 1.215 -2.594; H -2.711 2.771 -2.554; O 2.204 2.879 -0.159; H 1.270 2.886 -0.453; H 2.316 3.691 0.360; O 0.436 -2.527 5.470; H -0.064 -2.223 4.667; H -0.131 -2.306 6.223; O -0.656 -1.582 3.192; H -0.432 -0.623 3.219; H -1.618 -1.619 2.967; O -3.498 0.513 0.711; H -4.372 0.733 0.353; H -2.976 0.184 -0.050; O 2.524 -0.820 5.180; H 3.253 -1.070 5.768; H 1.795 -1.470 5.367; O -3.850 -0.195 -2.929; H -3.529 -1.001 -2.471; H -4.761 -0.077 -2.620"}], "run_times": ["a search by a learned potential (OrbMol-v2, with a cheap continuum), with single points by B3LYP-D4 in C-PCM water in PySCF, 3 runs (3 to 13 atoms): 18 to 68 s each on 8 vCPUs (AMD EPYC, Intel Xeon).", "relaxation of the likeliest forms by B3LYP-D4 in C-PCM water, in PySCF, 3 runs (3 to 13 atoms): 17 to 214 s each on 4 vCPUs (AMD EPYC).", "a search by a learned potential (OrbMol-v2, with a cheap continuum), with single points and forces by B3LYP-D4 in C-PCM water in PySCF, 3 runs (13 to 19 atoms): 95 to 344 s each on 8 vCPUs (AMD EPYC).", "vibrations by B3LYP-D4 in C-PCM water, in PySCF, 4 runs (3 to 13 atoms): 5 to 333 s each on 4 vCPUs (AMD EPYC, Intel Xeon).", "def2-TZVPD single points in PySCF, in four functionals in SMD water, and in ωB97M-V also in C-PCM and a vacuum, 9 runs (3 to 16 atoms): 11 to 376 s each on 4 vCPUs (AMD EPYC).", "relaxation of the likeliest forms by B3LYP-D4 in C-PCM water, in PySCF, 3 runs (13 to 19 atoms): 69 to 381 s each on 8 vCPUs (AMD EPYC).", "a search of outer waters by a learned potential (OrbMol-v2, with a cheap continuum), 7 runs (45 to 52 atoms): 425 to 972 s each on 32 vCPUs (AMD EPYC, Intel Xeon).", "relaxation with outer waters by B3LYP-D4 in C-PCM water, in PySCF, 7 runs (45 to 52 atoms): 501 to 1,220 s each on 16 vCPUs (AMD EPYC, Intel Xeon).", "vibrations with outer waters by B3LYP-D4 in C-PCM water, in PySCF, 11 runs (45 to 52 atoms): 1,120 to 3,323 s each on 32 vCPUs (AMD EPYC, Intel Xeon).", "def2-TZVPD single points in PySCF, in three functionals in SMD water, 7 runs (45 to 52 atoms): 602 to 1,148 s each on 16 vCPUs (AMD EPYC, Intel Xeon).", "vibrations by B3LYP-D4 in C-PCM water, in PySCF (16 atoms): 185 s on 16 vCPUs (Intel Xeon)."]}